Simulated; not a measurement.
{"formula": "Ti2Pt3Zn", "space_group": "C2/m", "property": "relaxed structure and formation energy", "method": {"name": "r²SCAN", "program": "our DFT code", "known_error": "On alloys and other crystals with few anions or none in our tests, it missed measured formation enthalpies by 0.05 eV per atom and volumes by 1.5% on average. Its competing phases and elements may have used any of our builds. Put on one zero, their energies agreed within 0.13 meV per atom in nine of ten, but about one magnetic run in fifty ended in another state."}, "notes": ["A learned potential took the relaxation's first steps, and DFT finished it. No distortion of lower symmetry was looked for, except any that an order of spins or orbitals brings, so the crystal may be unstable against one.", "The values with spin–orbit coupling rest on a further run, with no atom moved and the spins started along c. All the others leave it out. In our tests on six compounds, our DFT code and VASP differed by 0.01 eV per atom on average in the coupling's effect on the formation energy.", "The hull is built from a list of measured and predicted phases of these elements, in the same method. Most of those were relaxed by a learned potential and then loosely by DFT, which in a few left the potential's cell as it was.", "In our tests the cohesive energies of 22 transition metals missed by 0.4 eV per atom on average, and a compound carries its elements' errors in proportion.", "The states at the Fermi level are averaged over about 0.1 eV.", "A label such as Ti1 counts that element's sites, in the structure's order.", "The formation energy is relative to ω-Ti (lower in r²SCAN than its usual form), fcc Pt and hcp Zn.", "Our list of phases has no other structure of this formula, so none was compared.", "r²SCAN can give a metal moments that are too large, or that the real one lacks, and can choose the wrong order."], "values": {"formation_energy_eV_per_atom": -0.913, "energy_above_hull_meV_per_atom": 26, "cohesive_energy_eV_per_atom": 5.56, "band_gap_eV": 0.0, "states_at_fermi_level_per_eV_per_atom": 0.39, "unenhanced_sommerfeld_coefficient_mJ_per_K2_per_mol_of_atoms": 0.93, "density_g_per_cm3": 13.84, "volume_Å3_per_atom": 14.92, "magnetic_order": "antiferromagnetic", "kind_of_order_is_decided_in_this_method": true, "net_moment_μB_per_formula_unit": 0.0, "formation_energy_with_spin_orbit_eV_per_atom": -0.898, "band_gap_with_spin_orbit_eV": 0.0, "states_at_fermi_level_with_spin_orbit_per_eV_per_atom": 0.39, "dimensions_of_bonding": 3, "is_polar": false, "nearest_neighbours_Å": {"Pt–Zn": 2.71, "Ti–Pt": 2.72}, "neighbours": {"Ti1": "8 Pt (6 at 2.72 and 2 at 2.76 Å) and 4 Zn at 2.82 Å [cuboctahedron]", "Ti2": "8 Pt (4 at 2.74, 2 at 2.75 and 2 at 2.78 Å) and 4 Ti at 2.82 Å [cuboctahedron]", "Ti3": "8 Pt at 2.73 to 2.78 Å, 2 Zn at 2.79 Å and 2 Ti at 2.82 Å [cuboctahedron]", "Pt1": "3 Zn (2 at 2.71 and 1 at 2.76 Å), 5 Ti at 2.72 to 2.78 Å and 4 Pt at 2.81 Å [cuboctahedron]", "Pt2": "7 Ti at 2.74 to 2.78 Å, 1 Zn at 2.75 Å and 4 Pt (2 at 2.80 and 2 at 2.81 Å) [cuboctahedron]", "Pt3": "4 Ti (2 at 2.72, 1 at 2.75 and 1 at 2.76 Å), 4 Zn (1 at 2.73, 2 at 2.75 and 1 at 2.76 Å) and 4 Pt (2 at 2.79 and 2 at 2.81 Å) [cuboctahedron]", "Zn": "8 Pt at 2.71 to 2.76 Å and 4 Ti (2 at 2.79 and 2 at 2.82 Å) [cuboctahedron]"}, "shortest_distances_of_other_pairs_Å": {"Zn–Zn": 3.95}, "lowest_mixture_of_other_formulas": [{"formula": "TiPt2Zn", "space_group": "I4/mmm", "share_of_atoms": 0.667, "formation_energy_eV_per_atom": -0.906, "structure_is_from": "our own calculations"}, {"formula": "TiPt", "space_group": "P2_1/m", "share_of_atoms": 0.333, "formation_energy_eV_per_atom": -1.005, "structure_is_by_analogy": true}], "energy_above_that_mixture_meV_per_atom": 26}, "structure": {"cell": {"a": 8.557, "b": 3.954, "c": 10.999, "beta": 105.76}, "sites": [["Ti", "2a", 0, 0, 0], ["Ti", "2c", 0, 0, 0.5], ["Ti", "4i", 0.3349, 0, 0.331], ["Pt", "4i", 0.0039, 0, 0.2478], ["Pt", "4i", 0.3333, 0, 0.5831], ["Pt", "4i", 0.335, 0, 0.0813], ["Zn", "4i", 0.3311, 0, 0.8322]], "relaxed_in": "r²SCAN", "before_relaxation": {"source": "a calculated one from the Alexandria database", "space_group": "C2/m", "cell": {"a": 8.613, "b": 3.981, "c": 11.076, "beta": 105.78}, "sites": [["Ti", "2a", 0, 0, 0], ["Ti", "2c", 0, 0, 0.5], ["Ti", "4i", 0.3348, 0, 0.3309], ["Pt", "4i", 0.0036, 0, 0.2486], ["Pt", "4i", 0.334, 0, 0.5817], ["Pt", "4i", 0.3347, 0, 0.0814], ["Zn", "4i", 0.3316, 0, 0.8321]]}}, "run_times": {"relaxation_and_ground_state": ["The learned potential PET-MAD, first guess at the structure, which DFT may not use (12 atoms): 15 s on 4 vCPUs (AMD EPYC).", "Our DFT code, r²SCAN single point, 2 runs (12 atoms): 13 s (240 k-points, light settings) and 16 s (54 k-points, spin-polarised) on 4 vCPUs (AMD EPYC).", "Our DFT code, r²SCAN single point, 17 runs (spin-polarised): from 11 s (12 atoms, 288 k-points, light settings) to 1.9 min (24 atoms, 144 k-points, light settings) on 16 vCPUs (AMD EPYC), summing to 10 min.", "Our DFT code, r²SCAN relaxation, 3 runs (spin-polarised): from 27 s (12 atoms, 225 k-points, 5 steps) to 60 s (24 atoms, 270 k-points, 4 steps) on 16 vCPUs (AMD EPYC), summing to 2.3 min.", "Our DFT code, r²SCAN single point with band energies (24 atoms, 270 k-points, bands at 195 k-points, spin-polarised): 95 s on 16 vCPUs (AMD EPYC).", "Our DFT code, r²SCAN single point with density of states (24 atoms, 70 k-points, 560-point k-mesh for the density of states, spin-polarised): 58 s on 16 vCPUs (AMD EPYC).", "Our DFT code, r²SCAN+SOC single point with density of states (24 atoms, 70 k-points, 560-point k-mesh for the density of states): 3.8 min on 16 vCPUs (AMD EPYC).", "Together these used 5.1 vCPU-hours."]}}